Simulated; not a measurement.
{"property": "core-level binding energies and their shifts (XPS)", "surface": "bare monoclinic ZrO₂(-111)", "species": "PH3 (phosphine), adsorbed whole. Its P is bonded to 1 Zr of the surface.", "structure_from": "r²SCAN+rVV10 in our DFT code relaxed it, after a search with a learned potential. It's the lowest structure found in which the adsorbate stays whole, and its reactions, which may lead lower, weren't searched for. In that functional it lies at -0.70 eV from the clean slab and the free adsorbate.", "series": ["Core levels after adsorption of the hydrides of Si, P, S and Cl on bare monoclinic ZrO₂(-111), changing the element", "Core levels after adsorption of the hydrides of group 15 on bare monoclinic ZrO₂(-111), changing the element", "Core levels after adsorption of the compounds MH3 on bare monoclinic ZrO₂(-111), changing the central atom M", "Core levels after adsorption of PH3 on bare oxides, changing the oxide", "Core levels after adsorption of PH3 on monoclinic ZrO₂(-111), changing how the surface is ended"], "slab": "The slab was cut from the bulk crystal, with 3 trilayers, of which the lowest is held. Its back is bare and relaxed. Here its cell has 72 O, 36 Zr, P and 3 H in all, on 1.33 nm², which makes 0.75 of the added species per nm².", "definition": "A binding energy is the energy that takes one electron out of that atom's core shell, with the other electrons relaxed and the nuclei held, as in the main line of an X-ray photoelectron spectrum (XPS). It counts from the clean face's vacuum level, with the substrate's own lines held where they are on the clean face, as spectra are aligned in practice. A measured spectrum counts from the sample's Fermi level, and so lies several eV lower, so it's the distances between the lines here, the substrate's included, that compare with one. A shift is this line less the other, so that a positive one is a higher binding energy. Its initial-state part is the change in the depth of the shell's Kohn–Sham level without a hole, and its final-state part is the rest, which is negative where the hole is better screened. Satellites, multiplets and vibrations are left out.", "method": "Plane-wave PAW DFT in VASP 6.6.1, in r²SCAN, HSE06 and PBEsol, all on that one structure, with a cutoff of 450 eV, real-space projectors, Gaussian smearing of 0.05 eV, the Γ point, and the Coulomb kernel cut off across the vacuum. The PAW files are O, Zr_sv, P_GW and H. Each energy is the difference of two self-consistent total energies, with and without the hole (ΔSCF). The hole is spherical and has no spin, and the rest of the core is frozen. The runs have no spin. The electron leaves the slab. Our own classical correction turns the thin slab, with a hole in every cell, into a thick solid with one hole. It treats the hole as a charge in a layered dielectric (after Komsa and Pasquarello, Phys. Rev. Lett. 110, 095505, 2013), whose permittivity is the slab's own answer to a field in r²SCAN. With a hole the bands' fillings are held, with few or no empty bands, so VASP's warnings of too few bands and of their order are expected. The energy is minimised until a step gains under 3 meV, or for at most 16 steps (twice, if those still gain over 30), in PBEsol from the ground state's orbitals, and then in each other functional from the last one's. That aims at the state which grows out of the ground state, though where the hole pulls an empty level down, electrons can drift into it. Charges are Bader's, from critic2, and count the hole's own. They're only a rough guide to a shift, since a hole makes its atom's basin swell, and the border between two atoms of one element moves easily. So a species' gain of Bader electrons overstates what the hole draws from the slab, most of all where its atom is bonded to the surface. A bond here is a distance within about 0.4 Å of the sum of two covalent radii.", "scale": "The calculation gives only differences, so each functional is made to match one measured line of each element, which no shift depends on: P 2p3/2 at 137.04 eV in PH3 gas (our estimate from the 136.87 eV of Perry et al., 1974, on a later calibration); Zr 3d5/2 at 178.8 eV from the Fermi level in zirconium (as given by the X-Ray Data Booklet), with HSE06 made to match r²SCAN on ZrCl4 gas instead; O 1s at 539.9 eV in H2O gas (as given by Ozaki et al., 2016). ", "known_errors": "Our lab check was on OH, water and small molecules on oxides, half of them on TiO₂. r²SCAN missed 14 measured shifts between two lines of one element in one sample by 0.30 eV on average, or 11% of their mean size (HSE06 by 0.31 eV and PBEsol by 0.29 eV), and by 1.1 at most, and had the right sign in 14 of the 14 of 0.2 eV or more. It missed 4 distances between lines of unlike elements by 0.34 eV on average, or 0.16% (HSE06 by 0.26 eV and PBEsol by 0.53 eV), and by 0.5 at most. That met our own marks. It had no case like this one, with such a species on this sort of substrate, so these values' errors may be larger. A transition metal's own line in a compound is less sure: r²SCAN missed 6 measured shifts of Ti, Cr, Fe and Co between gases by 0.45 eV on average, or 18% (HSE06 by 0.30 eV). The scale of Zr is set in a metallic crystal, and carries over to other materials less well. On such scales r²SCAN's binding energies of gases were off from measurements by -0.1 to +0.1 eV for Sn, -1.2 to -0.3 eV for Ti, -1.1 to -0.3 eV for Cr, +0.3 to +0.4 eV for Fe and +0.2 to +0.9 eV for Co (at most 0.3%), and no other element was tested. A distance between such a line and another element's has that error too, and shifts between like compounds should be surer. On the molecules by which we chose the PAW files, r²SCAN's shifts differed on average from those of all-electron PySCF, whose whole core relaxes, by 0.25 eV for P (7%; 6 molecules; 0.10 eV in the final-state part alone), 0.05 eV for Zr (2%; 4 molecules; 0.05 eV in the final-state part alone) and 0.03 eV for O (2%; 8 molecules; 0.05 eV in the final-state part alone). In tests on a few insulators and semiconductors, a line moved by 0.03 eV on average and 0.16 at most with the holes twice as far apart, at the same coverage (21 holes, in PBEsol); by 0.03 eV on average and 0.10 at most with a thicker slab (9 holes, in PBEsol); by 0.01 eV on average and 0.08 at most with a finer k-mesh (15 holes, in PBEsol); by 0.03 eV on average and 0.13 at most with a cutoff of 600 eV and exact projectors (9 holes, in r²SCAN). Between our thin slabs of one compound, the distance of the substrate's own lines from each other varies by up to about 0.4 eV (0.7 in SrTiO₃). No shift of a surface species from a free molecule was checked against measurements, and such a one also has the error of the face's vacuum level. The lines are for this coverage, and include the field of the species in the other cells. In three PBEsol tests outside metals, a quarter of the coverage moved a line by 0.14 to 0.37 eV, or 14 to 27% of the species' change to the vacuum level. A line also depends on its structure: bonds 0.02 Å shorter moved one molecule's Hf 4f by 0.22 eV.", "substrate": {"about": "Its own lines are of a hole on one atom near the clean slab's middle, which is only 4 Å under its outermost atoms, moved by their initial-state shifts to the mean of that element's atoms there.", "binding_energy_eV": {"Zr 3d5/2": {"r²SCAN": 186.73, "HSE06": 186.76, "PBEsol": 186.43}, "O 1s": {"r²SCAN": 535.15, "HSE06": 535.18, "PBEsol": 535.34}}, "standard_deviation_of_those_atoms'_levels_in_r²SCAN_eV": {"Zr": 0.09, "O": 0.29}, "electronic_permittivity_in_the_slab's_middle_in_r²SCAN": 4.9, "change_of_the_vacuum_level_from_the_clean_face's_in_r²SCAN_eV": -0.45}, "lines": [{"line": "P 2p3/2", "atom": "P1", "which_is": "P in PH3, bonded to 3 H, and to Zr of the surface", "atoms_like_it_with_itself": 1, "bond_lengths_ang": {"H": [1.41, 1.41, 1.41], "surface Zr": [2.88]}, "height_over_the_clean_face's_outermost_heavy_atom_ang": 1.7, "binding_energy_eV": {"r²SCAN": 136.51, "HSE06": 136.59, "PBEsol": 136.45}, "shifts": [{"from": "free PH3's P bonded to 3 H", "eV": {"r²SCAN": -0.53, "HSE06": -0.45, "PBEsol": -0.59}, "initial-state_part_in_r²SCAN_eV": 1.04, "final-state_part_in_r²SCAN_eV": -1.57}], "in_r²SCAN": {"bader_charge_without_and_with_the_hole_e": [1.43, 0.27], "species'_gain_of_bader_electrons_with_the_hole": 0.19, "correction_for_the_hole's_images_already_included_eV": 2.63}}, {"line": "Zr 3d5/2", "atom": "Zr2", "which_is": "surface Zr bonded to 6 O, and to P of the species", "atoms_like_it_with_itself": 1, "bond_lengths_ang": {"O": [2.08, 2.09, 2.12, 2.17, 2.24, 2.31], "species P": [2.88]}, "height_over_the_clean_face's_outermost_heavy_atom_ang": -1.1, "binding_energy_eV": {"r²SCAN": 186.85, "HSE06": 186.89, "PBEsol": 186.53}, "shifts": [{"from": "the substrate's own line", "eV": {"r²SCAN": 0.12, "HSE06": 0.13, "PBEsol": 0.1}, "initial-state_part_in_r²SCAN_eV": 0.13, "final-state_part_in_r²SCAN_eV": -0.01}], "in_r²SCAN": {"bader_charge_without_and_with_the_hole_e": [2.61, 2.63], "correction_for_the_hole's_images_already_included_eV": 2.18}}], "agreement_of_the_functionals": {"shifts_whose_sign_they_agree_on": 2, "shifts_whose_sign_they_disagree_on": 0, "their_mean_span": "0.08 eV, or 25% of the shifts' mean size"}, "clean_face's_top_atoms'_binding_energies_in_r²SCAN_eV": ["Zr bonded to 6 O, 1.4 Å deep: 186.75", "Zr bonded to 7 O, 1.4 Å deep: 186.50"], "structure": {"about": "In Å, with z along the outward normal. The atoms with lines are numbered, and the rest of the species and the slab's nearest atoms follow.", "cell_ang": [[11.97, 0.0, 0.0], [-4.981, 11.115, 0.0], [0.0, 0.0, 22.0]], "atoms": ["P1 0.00 0.00 0.00", "Zr2 -0.49 -0.43 -2.81", "H 0.59 -0.91 0.91", "H 0.83 1.11 0.24", "H -1.09 0.38 0.81", "O -0.43 -0.78 -4.85", "O -1.70 -2.00 -2.16", "O 1.55 0.16 -2.89", "O 0.76 -2.19 -2.65", "O -2.51 0.04 -3.63", "O -1.12 1.72 -2.23", "O 1.65 2.65 -1.72", "Zr -3.56 -1.88 -3.15", "Zr 2.69 -1.65 -3.16", "Zr -2.18 0.11 -5.75", "Zr -0.54 -3.88 -2.62", "Zr -2.97 2.07 -3.15"]}, "run_times": ["the ground state of a slab in VASP, in PBEsol and then r²SCAN and then HSE06, with its answer to a field (112 atoms): 3,203 s on 16 vCPUs (AMD EPYC).", "a core hole of a slab in VASP, in PBEsol and then r²SCAN and then HSE06, 2 runs (112 atoms): 1,199 to 1,308 s each on 16 vCPUs (AMD EPYC)."]}